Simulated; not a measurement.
{"formula": "Mg2AuZn6", "space_group": "C2/m", "property": "Bader charges", "method": {"name": "r²SCAN, with Bader's analysis of the density", "program": "our DFT code", "known_error": "In our tests on over 100 crystals, our DFT code's and VASP's mean charges of an element differed by 0.01 e in the median, and by about 0.3 e at most, in perchlorates, where our DFT code's match a calculation with all the electrons."}, "notes": ["Sites are numbered by element in the order of the structure's list, and are given only where an element's atoms differ by 0.05 e or more.", "A Bader charge is not an oxidation state: in a salt it's usually smaller, and in an alloy it also counts how the atoms share the space.", "Our own script averages the atoms' charges, and gives any maximum of the density on a bond between two like atoms of a non-metal or metalloid to those atoms.", "Electrons between the atoms, as in an electride, count as an atom's unless the density has a maximum there.", "The values leave out spin–orbit coupling."], "caution": "The crystal's structure or ground state is in some doubt; see the notes after the results.", "values": {"mean_charges_e": {"Mg": 1.55, "Au": -2.12, "Zn": -0.17}, "charges_of_unlike_sites_e": {"Zn1": -0.1, "Zn2": -0.2}, "mean_basin_volumes_Å3": {"Mg": 6.6, "Au": 33.1, "Zn": 16.6}}, "structure": {"cell": {"a": 8.209, "b": 5.108, "c": 7.04, "beta": 99.17}, "sites": [["Mg", "4i", 0.3237, 0, 0.9214], ["Au", "2a", 0, 0, 0], ["Zn", "4i", 0.2455, 0, 0.4816], ["Zn", "8j", 0.0384, 0.2541, 0.6898]], "relaxed_in": "r²SCAN", "starting_structure": "a calculated one from the Alexandria database"}, "ground_state": {"method": "r²SCAN", "program": "our DFT code", "energy_above_hull_meV_per_atom": 30, "magnetic_order": "none"}, "notes_on_the_results": {"notes": ["The remaining notes are on the crystal's structure and ground state.", "The crystal's relaxation moved far from the starting structure."]}, "run_times": {"this_property": ["Our DFT code, r²SCAN single point with Bader charges (9 atoms, 600 k-points): 12 s on 16 vCPUs (AMD EPYC)."]}}